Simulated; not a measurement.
{"formula": "RhIrGe2", "space_group": "Pmn2_1", "property": "relaxed structure and formation energy", "method": {"name": "r²SCAN", "program": "our DFT code", "known_error": "On alloys and other crystals with few anions or none in our tests, it missed measured formation enthalpies by 0.05 eV per atom and volumes by 1.5% on average. Its competing phases and elements may have used any of our builds. Put on one zero, their energies agreed within 0.13 meV per atom in nine of ten, but about one magnetic run in fifty ended in another state."}, "notes": ["A learned potential took the relaxation's first steps, and DFT finished it. No distortion of lower symmetry was looked for, except any that an order of spins or orbitals brings, so the crystal may be unstable against one.", "The values with spin–orbit coupling rest on a further run, with no atom moved. All the others leave it out. In our tests on six compounds, our DFT code and VASP differed by 0.01 eV per atom on average in the coupling's effect on the formation energy.", "The hull is built from a list of measured and predicted phases of these elements, in the same method. Most of those were relaxed by a learned potential and then loosely by DFT, which in a few left the potential's cell as it was.", "In our tests the cohesive energies of 22 transition metals missed by 0.4 eV per atom on average, and a compound carries its elements' errors in proportion.", "The states at the Fermi level are averaged over about 0.1 eV.", "A label such as Ge1 counts that element's sites, in the structure's order.", "The formation energy is relative to fcc Rh, fcc Ir and diamond Ge.", "Our list of phases has no other structure of this formula, so none was compared."], "values": {"formation_energy_eV_per_atom": -0.455, "energy_above_hull_meV_per_atom": 0, "cohesive_energy_eV_per_atom": 5.54, "band_gap_eV": 0.0, "states_at_fermi_level_per_eV_per_atom": 0.48, "unenhanced_sommerfeld_coefficient_mJ_per_K2_per_mol_of_atoms": 1.13, "density_g_per_cm3": 11.89, "volume_Å3_per_atom": 15.38, "magnetic_order": "none", "formation_energy_with_spin_orbit_eV_per_atom": -0.443, "band_gap_with_spin_orbit_eV": 0.0, "states_at_fermi_level_with_spin_orbit_per_eV_per_atom": 0.49, "dimensions_of_bonding": 3, "is_polar": true, "nearest_neighbours_Å": {"Ir–Ge": 2.48, "Rh–Ge": 2.48}, "neighbours": {"Rh": "6 Ge (3 at 2.48, 1 at 2.55 and 2 at 2.57 Å) and 4 Ir (2 at 2.86 and 2 at 3.14 Å)", "Ir": "6 Ge (3 at 2.48, 1 at 2.55 and 2 at 2.57 Å) and 4 Rh (2 at 2.86 and 2 at 3.14 Å)", "Ge1": "3 Ir at 2.48 Å, 3 Rh (1 at 2.55 and 2 at 2.57 Å) and 2 Ge at 2.93 Å", "Ge2": "3 Rh at 2.48 Å, 3 Ir (1 at 2.55 and 2 at 2.57 Å) and 2 Ge at 2.93 Å"}, "shortest_distances_of_other_pairs_Å": {"Rh–Rh": 3.47, "Ir–Ir": 3.47}, "lowest_mixture_of_other_formulas": [{"formula": "Rh3IrGe4", "space_group": "Pm", "share_of_atoms": 0.5, "formation_energy_eV_per_atom": -0.507, "structure_is_from": "OQMD"}, {"formula": "RhIr3Ge4", "space_group": "Pm", "share_of_atoms": 0.5, "formation_energy_eV_per_atom": -0.394, "structure_is_from": "OQMD"}], "energy_above_that_mixture_meV_per_atom": -4}, "structure": {"cell": {"a": 3.466, "b": 5.615, "c": 6.323}, "sites": [["Rh", "2a", 0, 0.2469, 0], ["Ir", "2a", 0, 0.7461, 0.0862], ["Ge", "2a", 0, 0.0566, 0.366], ["Ge", "2a", 0, 0.5561, 0.7201]], "relaxed_in": "r²SCAN", "before_relaxation": {"source": "a calculated one from the Open Quantum Materials Database", "space_group": "Pmn2_1", "cell": {"a": 3.431, "b": 5.685, "c": 6.436}, "sites": [["Rh", "2a", 0, 0.2462, 0], ["Ir", "2a", 0, 0.7455, 0.0882], ["Ge", "2a", 0, 0.0555, 0.3642], ["Ge", "2a", 0, 0.5564, 0.7247]]}}, "notes_on_the_results": {"notes": ["The relaxed crystal is itself among the listed phases, one from OQMD.", "No lower state came from starting with parallel or opposed spins."]}, "run_times": {"relaxation_and_ground_state": ["The learned potential PET-MAD, first guess at the structure, which DFT may not use (8 atoms): 12 s on 4 vCPUs (Intel Xeon).", "Our DFT code, r²SCAN single point, 11 runs: from 13 s (8 atoms, 240 k-points, light settings) to 49 s (16 atoms, 120 k-points, spin-polarised, light settings) on 4 vCPUs (AMD EPYC), summing to 4.7 min.", "Our DFT code, r²SCAN single point, 2 runs (16 atoms, spin-polarised, light settings): 23 s (160 k-points) and 28 s (150 k-points) on 16 vCPUs (AMD EPYC).", "Our DFT code, r²SCAN relaxation (8 atoms, 320 k-points, 7 steps): 15 s on 16 vCPUs (AMD EPYC).", "Our DFT code, r²SCAN single point with band energies (8 atoms, 360 k-points, bands at 318 k-points): 15 s on 16 vCPUs (AMD EPYC).", "Our DFT code, r²SCAN single point with density of states (8 atoms, 180 k-points, 1,440-point k-mesh for the density of states): 14 s on 16 vCPUs (AMD EPYC).", "Our DFT code, r²SCAN+SOC single point with density of states (8 atoms, 180 k-points, 1,440-point k-mesh for the density of states): 36 s on 16 vCPUs (AMD EPYC).", "Together these used 54 vCPU-minutes."]}}